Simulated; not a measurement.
{"formula": "Ba2Sr3Pd2", "space_group": "C2/m", "property": "relaxed structure and formation energy", "method": {"name": "r²SCAN", "program": "dft", "known_error": "On layered and molecular crystals in our tests, it missed measured formation enthalpies by 0.09 eV per atom on average, and without dispersion forces made volumes 4% too large. Its competing phases and elements may have used any of our builds. Put on one zero, their energies agreed within 0.13 meV per atom in nine of ten, but about one magnetic run in fifty ended in another state."}, "notes": ["A learned potential took the relaxation's first steps, and DFT finished it. No distortion of lower symmetry was looked for, except any that an order of spins or orbitals brings, so the crystal may be unstable against one.", "The hull is built from a list of measured and predicted phases of these elements, in the same method. Most of those were relaxed by a learned potential and then loosely by DFT, which in a few left the potential's cell as it was.", "In our tests the cohesive energies of 22 transition metals missed by 0.4 eV per atom on average, and a compound carries its elements' errors in proportion.", "The states at the Fermi level are averaged over about 0.1 eV.", "A label such as Sr1 counts that element's sites, in the structure's order.", "The formation energy is relative to bcc Ba, fcc Sr (ferromagnetic in r²SCAN, unlike the real metal; the moments lower that metal by about 8 meV per Sr atom) and fcc Pd (ferromagnetic in r²SCAN, unlike the real metal; the moments lower that metal by about 10 meV per Pd atom).", "Our list of phases has no other structure of this formula, so none was compared."], "caution": "Some of these results are doubtful; see the notes after them.", "structure": {"cell": {"a": 14.311, "b": 4.297, "c": 10.359, "beta": 117.07}, "sites": [["Ba", "4i", 0.3217, 0, 0.2053], ["Sr", "2a", 0, 0, 0], ["Sr", "4i", 0.1239, 0, 0.4207], ["Pd", "4i", 0.3247, 0, 0.7557]], "relaxed_in": "r²SCAN", "before_relaxation": {"source": "a calculated one from the Alexandria database", "space_group": "C2/m", "cell": {"a": 14.018, "b": 4.38, "c": 10.124, "beta": 115.75}, "sites": [["Ba", "4i", 0.3291, 0, 0.2006], ["Sr", "2a", 0, 0, 0], ["Sr", "4i", 0.1252, 0, 0.425], ["Pd", "4i", 0.3276, 0, 0.7625]]}}, "values": {"formation_energy_eV_per_atom": -0.375, "energy_above_hull_meV_per_atom": 33, "cohesive_energy_eV_per_atom": 2.9, "band_gap_eV": 0.0, "states_at_fermi_level_per_eV_per_atom": 0.56, "unenhanced_sommerfeld_coefficient_mJ_per_K2_per_mol_of_atoms": 1.31, "density_g_per_cm3": 4.39, "volume_Å3_per_atom": 40.52, "magnetic_order": "none", "dimensions_of_bonding": 2, "is_polar": false, "nearest_neighbours_Å": {"Sr–Pd": 3.12, "Ba–Pd": 3.15}, "neighbours": {"Ba": "2 Pd at 3.15 Å (86° apart) and 3 Sr (1 at 4.10 and 2 at 4.18 Å)", "Sr1": "4 Pd at 3.40 Å, 2 Sr at 3.89 Å and 2 Ba at 4.10 Å", "Sr2": "3 Pd (2 at 3.12 and 1 at 3.35 Å) and 3 Sr (2 at 3.87 and 1 at 3.89 Å)", "Pd": "5 Sr (2 at 3.12, 1 at 3.35 and 2 at 3.40 Å) and 2 Ba at 3.15 Å"}, "lowest_mixture_of_other_formulas": [{"formula": "Ba2SrPd", "space_group": "Immm", "share_of_atoms": 0.571, "formation_energy_eV_per_atom": -0.367, "structure_is_from": "Alexandria"}, {"formula": "Sr7Pd3", "space_group": "Pnma", "share_of_atoms": 0.286, "formation_energy_eV_per_atom": -0.425, "structure_is_by_analogy": true}, {"formula": "Sr3Pd2", "space_group": "R-3", "share_of_atoms": 0.143, "formation_energy_eV_per_atom": -0.538, "structure_is_by_analogy": true}], "energy_above_that_mixture_meV_per_atom": 33}, "notes_on_the_results": {"notes": ["The strongest bonds, judged by their lengths, form layers, and the shortest contact between those is Ba–Ba at 4.36 Å.", "The relaxation ended with a net 0.17 μB in its cell of 7 atoms, which counts as only a trace, so the final run had no spin.", "The Ba–Ba contact of 4.36 Å isn't counted as a bond, but is at most 5% longer than the bonds in Ba metal, so the crystal's bonding may well be three-dimensional after all."]}, "run_times": {"relaxation_and_ground_state": ["The learned potential PET-MAD, first guess at the structure, which DFT may not use (7 atoms): 14 s on 4 vCPUs (Intel Xeon).", "r²SCAN single point, 3 runs (7 atoms): from 9 s (120 k-points, light settings) to 23 s (36 k-points, spin-polarised) on 4 vCPUs (AMD EPYC), summing to 49 s.", "r²SCAN relaxation, 2 runs (7 atoms): 22 s (300 k-points, 5 steps) and 29 s (144 k-points, spin-polarised, 6 steps) on 16 vCPUs (AMD EPYC).", "r²SCAN single point with band energies (7 atoms, 189 k-points, bands at 232 k-points): 19 s on 16 vCPUs (AMD EPYC).", "Together these used 23 vCPU-minutes."]}}